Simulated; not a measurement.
{"formula": "SrCaPd5As2", "space_group": "P4/mmm", "property": "optical response and colour of a metal", "method": {"name": "r²SCAN", "program": "dft", "known_error": "In our tests on 21 metals, its reflectance near 633 nm missed the measured one by 4 percentage points in the median, but by 19 to 28 in copper, TiN and AuAl₂, and in an earlier test by 38 in VN."}, "notes": ["The spectrum is that of independent particles, without local fields or spin–orbit coupling. The free electrons' damping isn't calculated, but taken as 0.1 eV. The transitions between bands are smeared by 0.1 eV, and their lifetimes, which would smooth peaks and dips, are left out.", "A reflectance is a flat surface's at normal incidence, and the colour is that of its mirror reflection in daylight. They and ε are means over polarisations. The film is free-standing and has that mean ε, and the sunlight is AM1.5G. The sphere is far smaller than the wavelength, and a value for a range is a mean over photon energy.", "The lowest plasmon is taken as the first energy at which ε₁ rises through zero with an ε₂ under 2, or under 5 if that zero is sharp. The strongest peak of energy loss can lie far higher. Over 8 eV ε₁ often grazes zero, so the plasmon can be many eV wide, and another zero could have counted. Its energy hasn't been tested against measurement."], "values": {"unscreened_plasma_energy_of_free_electrons_eV": 4.32, "least_unscreened_plasma_energy_over_polarisations_eV": 4.17, "polarisation_of_plasmon_and_onset": "none, as they are those of the mean ε", "lowest_plasmon_eV": 11.86, "interband_onset_eV": null, "reflectance_percent": {"450 nm": 45, "550 nm": 48, "633 nm": 50, "650 nm": 50}, "permittivity_at_633_nm": {"ε1": -1.0, "ε2": 12}, "interband_ε2": {"0.5 eV": 58, "0.75 eV": 45, "1 eV": 33, "1.25 eV": 13, "1.5 eV": 11, "2 eV": 12, "3 eV": 8.5, "5 eV": 4.6}, "plasmonic_quality_−ε1/ε2_at_633_nm": 0.08, "colour_CIELAB": {"L*": 75, "a*": -1, "b*": 3, "C*": 3}, "sunlight_absorbed_by_an_opaque_piece_percent": 41, "daylight_through_a_10_nm_film_percent": 34, "width_of_hyperbolic_range_eV": 0.0, "absorption_of_a_small_sphere_in_water_um2_per_um3": {"400 to 700 nm": 24, "700 to 1350 nm": 8.2}, "mean_interband_ε2_from_800_to_2500_nm": 31}, "structure": {"cell": {"a": 4.432, "c": 8.645}, "sites": [["Sr", "1a", 0, 0, 0], ["Ca", "1b", 0, 0, 0.5], ["Pd", "1d", 0.5, 0.5, 0.5], ["Pd", "4i", 0, 0.5, 0.283], ["As", "2h", 0.5, 0.5, 0.1613]], "relaxed_in": "r²SCAN", "starting_structure": "a calculated one from the Alexandria database"}, "ground_state": {"method": "r²SCAN", "program": "dft", "energy_above_hull_meV_per_atom": 44, "magnetic_order": "none"}, "notes_on_the_results": {"notes": ["The free electrons' plasma energy is 4.32 eV (4.4 across c and 4.2 along c). The mean ε₁ first rises through zero at 3.89 eV, but with an ε₂ of 5.9 that is too damped to count as a plasmon. The lowest zero that is sharp, or has little loss, is the plasmon at 11.86 eV.", "The mean ε₂ of the transitions between bands is already over 1 at 0.3 eV, the lowest energy that is looked at, so no onset is given. A clear window, in which it stays under 1 just above the plasmon, is looked for only where the plasmon lies under 5 eV.", "At 633 nm, by axis, ε is 1.5 + 14i across c and −6.0 + 8.7i along c. Depending on the polarisation, it reflects 46% across c and 59% along c, a contrast of 13 points.", "The absorption of a small sphere of it in water has no strong, clear peak between 0.5 and 5 eV, but rises to 58 μm² per μm³ by 5 eV. The sphere's plasmon needs ε₁ near −3.5 and a small ε₂.", "From 6.89 eV to 7.80 eV, ε₁ is negative for one polarisation and positive for another, and that is the widest of several such stretches. But to count as hyperbolic it has to be larger in size than ε₂ in both, and no such range is 0.05 eV wide. Within that stretch it comes nearest at 7.37 eV, where ε is 0.76 + 5.1i across c and −0.73 + 4.8i along c."]}, "run_times": {"this_property": ["r²SCAN single point with independent-particle optics (9 atoms, 384 k-points, 192-point k-mesh for the optics, 156 bands, k·p interpolation between the k-points): 1.7 min on 4 vCPUs (AMD EPYC)."]}}